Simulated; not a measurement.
{"formula": "CaMnSn", "space_group": "P4/nmm", "property": "lattice thermal conductivity", "of": {"temperature_K": 300}, "method": {"name": "the phonons' Boltzmann equation with three-phonon, four-phonon and isotope scattering but none by spins, and wave-like tunnelling between branches, on forces from r²SCAN", "program": "The DFT code, phono3py 4.13 and FourPhonon 1.3, with our own scripts for the force constants", "known_error": "In our test of r²SCAN near 300 K on 44 crystals that are bonded in three dimensions, it lay typically 13% above single crystals' measured values and 50% above polycrystals', and one in ten was off by a factor of 2. None of those was a metal or a magnet, or held hydrogen."}, "notes": ["The conductivity is a mean over directions, for the perfect lattice as it is at 0 K, whether or not that survives to this temperature.", "The force constants were fitted to the forces in 54 randomly displaced supercells, without the long-range forces of Born charges, for which the crystal's gap in r²SCAN is too narrow.", "The forces are those of the antiferromagnetic state that was calculated, at 0 K. Heat that the spins carry is left out, and so is their scattering of phonons. That scattering would lower the lattice's part, above all where the spins are disordered. In our test at 300 K, MnF₂, MnO and MnTe, and NiO and Fe₂O₃ with a U, came out at 0.7 to 1.4 times their measured conductivities, but Cr₂O₃ at 3.4 times.", "The strongest bonds set the cubic forces' share, which says little of a loosely held atom.", "The carriers' medians are weighted by the heat that each mode carries, and that of the free path needn't be the product of the other two. These medians follow whichever modes still carry the heat, so more scattering can raise them.", "Branches are counted from the lowest at each wavevector.", "The phonons' mesh has 2,025 wavevectors, and a listed mode's share of the heat is that of all its equivalent wavevectors together. The modes nearest Γ also stand for the longer waves that the mesh misses, so their shares, and those of the lowest frequencies, depend on the mesh.", "Tunnelling between branches is in the conductivity, and is left out of the shares of the heat and of the medians.", "The grains' walls are taken to scatter every phonon. The values by axis within one grain have the bulk crystal's tunnelling.", "The heat capacity and the diffusivity too are the vibrations' alone.", "Wavevectors q are in the reciprocal axes of the conventional cell.", "The values leave out spin–orbit coupling.", "The remaining notes are on the crystal's structure and ground state.", "r²SCAN can choose the wrong magnetic order, or give one to a crystal that really has none."], "caution": "The crystal's structure or ground state is in some doubt; see the notes after the results.", "values": {"conductivity_W_per_m_K": 4.4, "conductivity_by_axis_W_per_m_K": {"a": 5.0, "b": 5.0, "c": 3.4}, "isotopically_pure_conductivity_W_per_m_K": 4.5, "conductivity_in_100_nm_grains_W_per_m_K": 2.9, "conductivity_by_axis_within_one_100_nm_grain_W_per_m_K": {"a": 3.3, "b": 3.3, "c": 2.0}, "frequency_below_which_heat_is_carried_in_100_nm_grains_cm-1": {"50%": 65, "90%": 160}, "percent_of_heat_by_the_lowest_three_branches_in_100_nm_grains": 67, "lattice_thermal_diffusivity_mm2_per_s": 2.8, "isochoric_heat_capacity_MJ_per_m3_K": 1.58, "heat_carriers": {"median_free_path_nm": 38, "median_speed_km_per_s": 2.3, "median_lifetime_ps": 16, "percent_of_heat_capacity_that_carries_half_the_heat": 1.4}, "frequency_below_which_heat_is_carried_cm-1": {"50%": 51, "90%": 144}, "percent_of_heat_by_frequency_cm-1": {"0 to 20": 11, "20 to 40": 26, "40 to 60": 23, "60 to 80": 15, "80 to 100": 7, "100 to 120": 6, "120 to 140": 2, "140 to 160": 4, "160 to 180": 5, "over 180": 2}, "percent_of_heat_by_branch": {"1": 24, "2": 25, "3": 29, "4": 2, "5": 5, "6": 3, "7 to 18": 12}, "modes_that_carry_the_most_heat": [{"branch": 3, "at": "q = (1/15, 0, 0)", "equivalent_wavevectors": 4, "frequency_cm-1": 23, "speed_km_per_s": 4.5, "lifetime_ps": 86, "percent_of_heat": 4.0}, {"branch": 3, "at": "q = (1/15, 0, 1/9)", "equivalent_wavevectors": 8, "frequency_cm-1": 31, "speed_km_per_s": 4.2, "lifetime_ps": 53, "percent_of_heat": 3.7}, {"branch": 1, "at": "q = (1/15, 0, 0)", "equivalent_wavevectors": 4, "frequency_cm-1": 13, "speed_km_per_s": 2.6, "lifetime_ps": 190, "percent_of_heat": 3.0}, {"branch": 3, "at": "q = (0, 0, 1/9)", "equivalent_wavevectors": 2, "frequency_cm-1": 20, "speed_km_per_s": 4.0, "lifetime_ps": 110, "percent_of_heat": 2.0}, {"branch": 1, "at": "q = (1/15, 0, 1/9)", "equivalent_wavevectors": 8, "frequency_cm-1": 17, "speed_km_per_s": 2.4, "lifetime_ps": 78, "percent_of_heat": 1.8}, {"branch": 2, "at": "q = (1/15, 1/15, 1/9)", "equivalent_wavevectors": 8, "frequency_cm-1": 25, "speed_km_per_s": 2.8, "lifetime_ps": 56, "percent_of_heat": 1.6}, {"branch": 3, "at": "q = (1/15, 1/15, 1/9)", "equivalent_wavevectors": 8, "frequency_cm-1": 37, "speed_km_per_s": 4.0, "lifetime_ps": 27, "percent_of_heat": 1.5}, {"branch": 1, "at": "q = (0, 0, 1/9)", "equivalent_wavevectors": 2, "frequency_cm-1": 13, "speed_km_per_s": 2.5, "lifetime_ps": 190, "percent_of_heat": 1.4}], "heat_capacity_weighted_anharmonic_linewidth_percent_of_frequency": 0.91, "cubic_forces_at_classical_thermal_displacements_percent_of_harmonic": 19, "four_phonon_percent_of_heat_carrying_phonons_scattering": 7, "tunnelling_percent_of_conductivity": 2}, "structure": {"origin_choice": 2, "cell": {"a": 4.507, "c": 7.428}, "sites": [["Ca", "2c", 0.25, 0.25, 0.3267], ["Mn", "2a", 0.75, 0.25, 0], ["Sn", "2c", 0.25, 0.25, 0.7737]], "relaxed_in": "r²SCAN", "starting_structure": "a measured one from the Crystallography Open Database"}, "ground_state": {"method": "r²SCAN", "program": "dft", "energy_above_hull_meV_per_atom": 0, "magnetic_order": "antiferromagnetic"}, "notes_on_the_results": {"notes": ["The conductivity would be 8% higher without four-phonon scattering, and 2% lower in the relaxation-time approximation.", "Our own correction for the longest sound waves, which phono3py's mesh samples poorly, gives 10% of the conductivity.", "By the fitted force constants, the lowest optical mode at Γ is 78 cm⁻¹, moving the atoms mostly perpendicular to c, with 73% of its kinetic energy on Sn and 20% on Mn; and the lowest mode of the waves that double the cell, at Z, is 41 cm⁻¹, moving the atoms mostly perpendicular to c, with 59% of its kinetic energy on Sn, 28% on Mn and 13% on Ca.", "A separate calculation of its harmonic spectrum, by frozen waves, found no imaginary mode at its own wavevectors.", "The remaining notes are on the crystal's structure and ground state.", "Calculated moments can open a gap as narrow as this crystal's in one that is really a metal, as r²SCAN's do in TaSe₂, though a real gap may also be wider."]}, "run_times": {"this_property": ["Drawing of randomly displaced supercells: 1 s on 4 vCPUs (AMD EPYC).", "r²SCAN single point, 58 runs (spin-polarised): from 54 s (36 atoms, 24 k-points) to 4.0 min (60 atoms, 48 k-points) on 16 vCPUs (AMD EPYC), summing to 1.7 h.", "phono3py and FourPhonon, phonon Boltzmann transport with three-phonon scattering and randomly sampled four-phonon processes, after a fit of force constants to given forces (6 atoms, 2,025 three-phonon q-points): 3.2 min on 16 vCPUs (Intel Xeon).", "Together these used 29 vCPU-hours."]}}